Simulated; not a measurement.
{"series": "Bi in the voids of amorphous Ta–Si–N with about 2.5 to 3 Ta to each Si", "what_changes": "the share of N", "about": "These values are gathered from the members' own records, and the series may have further members that aren't given here. A pair of members is compared in the methods that have both. The methods disagree on it if two put it in opposite orders, each by more than any stated margin, and it's otherwise too close to tell if one is within that margin. Signs are counted likewise. A percentage is null where the mean size is within the margin. Agreement between methods doesn't show that they're right.", "quantities": [{"quantity": "the mean solution energy of an extra atom that was put into a void, against its element, in eV", "methods_and_checks": ["Plane-wave PAW DFT, on paths that a learned potential proposed, in cells of 100 to 120 atoms that learned potentials quenched. The other methods are single points on them, and PBEsol's and RPBE's are scaled to their own volumes. This missed its check. It rests on three loose measurements of Cu's activation energy, with a mark of 25% on average. The last probably includes the energy of solution, and our mean top over the element is 58% under it. We found no value that we could use for amorphous Ta–N, Ta–Si–N, Ti–Si–N, W–N or a carbide. In 32 scored cases in metallic glasses the same barrier was on average 53% off, and too low in all. So these single hops' barriers and rates shouldn't be taken for those of long-range diffusion. No solution energy was checked. Sites differ, so in nitrides and carbides a case's mean solution energy has a standard error of about 0.24 eV (34% of its typical size), and its mean barrier one of 0.23 eV (18%). In other hosts those are 0.16 eV (26%) and 0.18 eV (16%)."], "members": [{"member": "amorphous Ta₇₅Si₂₅", "note": "In 5 of 6 places it took a host atom's site. Its record has doubts on 1 of 6 places.", "r²SCAN": 2.91, "PBEsol": 2.65, "RPBE": 2.93}, {"member": "amorphous Ta₅₀Si₂₀N₃₀", "note": "In 3 of 6 places it took a host atom's site. Its record has doubts on 1 of 6 places.", "r²SCAN": 2.09, "PBEsol": 1.91, "RPBE": 2.08}, {"member": "amorphous Ta₃₆Si₁₄N₅₀", "note": "In 1 of 6 places it took a host atom's site. Its record has doubts on 5 of 6 places.", "r²SCAN": 2.65, "PBEsol": 1.83, "RPBE": 2.61}], "agreement": {"margin": 0.05, "all methods": {"on_each_member's_sign": {"agree": 3, "disagree": 0}, "on_each_pair's_order": {"agree": 2, "disagree": 1}}, "PBEsol against r²SCAN": {"on_each_member's_sign": {"agree": 3, "disagree": 0}, "on_each_pair's_order": {"agree": 2, "disagree": 1}, "mean_difference": -0.42, "mean_absolute_difference_as_percent_of_the_mean_size": 16.5, "mean_absolute_difference_in_changes_between_members_as_percent_of_their_mean_size": 78.0}, "RPBE against r²SCAN": {"on_each_member's_sign": {"agree": 3, "disagree": 0}, "on_each_pair's_order": {"agree": 3, "disagree": 0}, "mean_difference": -0.01, "mean_absolute_difference_as_percent_of_the_mean_size": 0.9, "mean_absolute_difference_in_changes_between_members_as_percent_of_their_mean_size": 7.3}}}, {"quantity": "the mean barrier of the lowest single hop that was found from where it came to rest, in eV", "methods_and_checks": ["Plane-wave PAW DFT, on paths that a learned potential proposed, in cells of 100 to 120 atoms that learned potentials quenched. The other methods are single points on them, and PBEsol's and RPBE's are scaled to their own volumes. This missed its check. It rests on three loose measurements of Cu's activation energy, with a mark of 25% on average. The last probably includes the energy of solution, and our mean top over the element is 58% under it. We found no value that we could use for amorphous Ta–N, Ta–Si–N, Ti–Si–N, W–N or a carbide. In 32 scored cases in metallic glasses the same barrier was on average 53% off, and too low in all. So these single hops' barriers and rates shouldn't be taken for those of long-range diffusion. No solution energy was checked. Sites differ, so in nitrides and carbides a case's mean solution energy has a standard error of about 0.24 eV (34% of its typical size), and its mean barrier one of 0.23 eV (18%). In other hosts those are 0.16 eV (26%) and 0.18 eV (16%)."], "members": [{"member": "amorphous Ta₇₅Si₂₅", "note": "In 5 of 6 places it took a host atom's site. Its record has doubts on 1 of 6 places.", "r²SCAN": 2.22, "PBEsol": 2.15, "RPBE": 2.0}, {"member": "amorphous Ta₅₀Si₂₀N₃₀", "note": "In 3 of 6 places it took a host atom's site. Its record has doubts on 1 of 6 places.", "r²SCAN": 2.7, "PBEsol": 2.55, "RPBE": 2.46}, {"member": "amorphous Ta₃₆Si₁₄N₅₀", "note": "In 1 of 6 places it took a host atom's site. Its record has doubts on 5 of 6 places.", "r²SCAN": 2.3, "PBEsol": 2.11, "RPBE": 2.07}], "agreement": {"margin": 0.05, "all methods": {"on_each_member's_sign": {"agree": 3, "disagree": 0}, "on_each_pair's_order": {"agree": 2, "disagree": 0, "too_close_to_tell": 1}}, "PBEsol against r²SCAN": {"on_each_member's_sign": {"agree": 3, "disagree": 0}, "on_each_pair's_order": {"agree": 2, "disagree": 0, "too_close_to_tell": 1}, "mean_difference": -0.137, "mean_absolute_difference_as_percent_of_the_mean_size": 5.7, "mean_absolute_difference_in_changes_between_members_as_percent_of_their_mean_size": 25.0}, "RPBE against r²SCAN": {"on_each_member's_sign": {"agree": 3, "disagree": 0}, "on_each_pair's_order": {"agree": 3, "disagree": 0}, "mean_difference": -0.23, "mean_absolute_difference_as_percent_of_the_mean_size": 9.6, "mean_absolute_difference_in_changes_between_members_as_percent_of_their_mean_size": 4.2}}}, {"quantity": "the mean energy at that hop's top, against the guest's element, in eV", "methods_and_checks": ["Plane-wave PAW DFT, on paths that a learned potential proposed, in cells of 100 to 120 atoms that learned potentials quenched. The other methods are single points on them, and PBEsol's and RPBE's are scaled to their own volumes. This missed its check. It rests on three loose measurements of Cu's activation energy, with a mark of 25% on average. The last probably includes the energy of solution, and our mean top over the element is 58% under it. We found no value that we could use for amorphous Ta–N, Ta–Si–N, Ti–Si–N, W–N or a carbide. In 32 scored cases in metallic glasses the same barrier was on average 53% off, and too low in all. So these single hops' barriers and rates shouldn't be taken for those of long-range diffusion. No solution energy was checked. Sites differ, so in nitrides and carbides a case's mean solution energy has a standard error of about 0.24 eV (34% of its typical size), and its mean barrier one of 0.23 eV (18%). In other hosts those are 0.16 eV (26%) and 0.18 eV (16%)."], "members": [{"member": "amorphous Ta₇₅Si₂₅", "note": "In 5 of 6 places it took a host atom's site. Its record has doubts on 1 of 6 places.", "r²SCAN": 5.13, "PBEsol": 4.8, "RPBE": 4.92}, {"member": "amorphous Ta₅₀Si₂₀N₃₀", "note": "In 3 of 6 places it took a host atom's site. Its record has doubts on 1 of 6 places.", "r²SCAN": 4.79, "PBEsol": 4.46, "RPBE": 4.54}, {"member": "amorphous Ta₃₆Si₁₄N₅₀", "note": "In 1 of 6 places it took a host atom's site. Its record has doubts on 5 of 6 places.", "r²SCAN": 4.95, "PBEsol": 3.93, "RPBE": 4.68}], "agreement": {"margin": 0.05, "all methods": {"on_each_member's_sign": {"agree": 3, "disagree": 0}, "on_each_pair's_order": {"agree": 2, "disagree": 1}}, "PBEsol against r²SCAN": {"on_each_member's_sign": {"agree": 3, "disagree": 0}, "on_each_pair's_order": {"agree": 2, "disagree": 1}, "mean_difference": -0.56, "mean_absolute_difference_as_percent_of_the_mean_size": 11.3, "mean_absolute_difference_in_changes_between_members_as_percent_of_their_mean_size": 202.9}, "RPBE against r²SCAN": {"on_each_member's_sign": {"agree": 3, "disagree": 0}, "on_each_pair's_order": {"agree": 3, "disagree": 0}, "mean_difference": -0.243, "mean_absolute_difference_as_percent_of_the_mean_size": 4.9, "mean_absolute_difference_in_changes_between_members_as_percent_of_their_mean_size": 17.6}}}]}